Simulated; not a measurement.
{"formula": "La2HfN2S2", "space_group": "I4/mmm", "property": "elastic stiffness", "method": {"name": "r²SCAN, from the stresses under strains of about 1% with the atoms relaxed, at 0 K", "program": "dft", "known_error": "In our tests of r²SCAN on semiconductors and insulators without moments, the bulk modulus was typically 6% from the measured one (167 crystals), and the shear modulus 4%, mostly too high (57)."}, "notes": ["The constants are the independent ones, in Voigt's notation, with x along a and y in the plane of a and b.", "The first three moduli are a polycrystal's, as Hill's means of Reuss's and Voigt's bounds, and they give the sound speeds and the Debye temperature. The hydrostatic bulk modulus is a single crystal's, in the limit of zero pressure. The minimum conductivity is Cahill's estimate of what vibrations alone would carry in the same solid fully disordered, at high temperature, and isn't the crystal's.", "An elastically stable crystal can still have unstable vibrations.", "The values leave out spin–orbit coupling.", "The remaining notes are on the crystal's structure and ground state.", "The gap in r²SCAN is typically 20 to 30% too narrow, by our tests.", "With spin–orbit coupling a gap in r²SCAN is usually too narrow, so it needn't be nearer the real one than the gap without."], "structure": {"cell": {"a": 4.246, "c": 14.727}, "sites": [["La", "4e", 0, 0, 0.381], ["Hf", "2a", 0, 0, 0], ["N", "4c", 0, 0.5, 0], ["S", "4e", 0, 0, 0.1766]], "relaxed_in": "r²SCAN", "starting_structure": "a calculated one from the Alexandria database"}, "values": {"bulk_modulus_GPa": 119, "shear_modulus_GPa": 71.6, "young_modulus_GPa": 179, "poisson_ratio": 0.25, "elastically_stable": true, "elastic_constants_GPa": {"C11": 268, "C12": 98.7, "C13": 48.0, "C33": 180, "C44": 48.9, "C66": 107}, "density_g_per_cm3": 6.86, "hydrostatic_bulk_modulus_GPa": 115, "bulk_modulus_bounds_GPa": [115, 123], "shear_modulus_bounds_GPa": [67.5, 75.7], "universal_anisotropy_index": 0.68, "bulk_over_shear_modulus": 1.66, "young_moduli_along_x_y_z_GPa": [226, 226, 167], "linear_compressibilities_along_x_y_z_per_TPa": [2.15, 2.15, 4.41], "longitudinal_sound_speed_km_per_s": 5.59, "transverse_sound_speed_km_per_s": 3.23, "mean_sound_speed_km_per_s": 3.59, "debye_temperature_K": 400, "minimum_lattice_thermal_conductivity_W_per_m_K": 0.94}, "ground_state": {"method": "r²SCAN", "program": "dft", "energy_above_hull_meV_per_atom": 12, "magnetic_order": "none"}, "run_times": {"this_property": ["r²SCAN relaxation in a fixed cell for the elastic constants, 4 runs (7 atoms, 147 k-points): from 22 s (4 steps) to 27 s (5 steps) on 4 vCPUs (AMD EPYC), summing to 97 s."]}}